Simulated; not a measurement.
{"series": "The Σ29 (423)[11-2] symmetric tilt boundary in fcc crystals", "what_changes": "the crystal", "about": "These values are gathered from the members' own records, and the series may have further members that aren't given here. A pair of members is compared in the methods that have both. The methods disagree on it if two put it in opposite orders, each by more than any stated margin, and it's otherwise too close to tell if one is within that margin. Signs are counted likewise. A percentage is null where the mean size is within the margin. Agreement between methods doesn't show that they're right.", "quantities": [{"quantity": "the boundary's energy, in J/m²", "methods_and_checks": [{"for": ["Ag", "Al", "Au", "Cu", "Ir", "Rh"], "about": "DFT at 0 K in the DFT code, on the lowest form that a search with potentials found, but for any that was set aside. r²SCAN relaxed it, and PBEsol and RPBE are single points, scaled to their own bulk volumes. The parted faces keep the boundary's repeat, with no larger reconstruction, and may keep part of the boundary. This sort missed its lab check, of clean boundaries in metals. The median of three of our higher-energy boundaries stood for a polycrystal. The energies were measured hot, and ours are at 0 K. Works of separation are unchecked."}, {"for": ["Pd", "Pt"], "about": "DFT at 0 K in the DFT code, on the lowest form that a search with potentials found, but for any that was set aside. The parted faces keep the boundary's repeat, with no larger reconstruction, and may keep part of the boundary. This sort missed its lab check, of clean boundaries in metals. The median of three of our higher-energy boundaries stood for a polycrystal. The energies were measured hot, and ours are at 0 K. Works of separation are unchecked."}], "members": [{"member": "Ag", "r²SCAN": 0.535, "PBEsol": 0.649, "RPBE": 0.42}, {"member": "Al", "r²SCAN": 0.658, "PBEsol": 0.575, "RPBE": 0.504}, {"member": "Au", "r²SCAN": 0.362, "PBEsol": 0.5, "RPBE": 0.288}, {"member": "Cu", "r²SCAN": 0.962, "PBEsol": 1.019, "RPBE": 0.783}, {"member": "Ir", "r²SCAN": 1.584, "PBEsol": 1.726, "RPBE": 1.445}, {"member": "Pd"}, {"member": "Pt"}, {"member": "Rh", "r²SCAN": 1.354, "PBEsol": 1.513, "RPBE": 1.224}]}, {"quantity": "the work of separation, in J/m²", "methods_and_checks": [{"for": ["Ag", "Al", "Au", "Cu", "Ir", "Rh"], "about": "DFT at 0 K in the DFT code, on the lowest form that a search with potentials found, but for any that was set aside. r²SCAN relaxed it, and PBEsol and RPBE are single points, scaled to their own bulk volumes. The parted faces keep the boundary's repeat, with no larger reconstruction, and may keep part of the boundary. This sort missed its lab check, of clean boundaries in metals. The median of three of our higher-energy boundaries stood for a polycrystal. The energies were measured hot, and ours are at 0 K. Works of separation are unchecked."}, {"for": ["Pd", "Pt"], "about": "DFT at 0 K in the DFT code, on the lowest form that a search with potentials found, but for any that was set aside. The parted faces keep the boundary's repeat, with no larger reconstruction, and may keep part of the boundary. This sort missed its lab check, of clean boundaries in metals. The median of three of our higher-energy boundaries stood for a polycrystal. The energies were measured hot, and ours are at 0 K. Works of separation are unchecked."}], "members": [{"member": "Ag", "r²SCAN": 1.54, "PBEsol": 1.65, "RPBE": 0.86}, {"member": "Al", "r²SCAN": 1.51, "PBEsol": 1.66, "RPBE": 1.23}, {"member": "Au", "r²SCAN": 1.6, "PBEsol": 1.77, "RPBE": 0.9}, {"member": "Cu", "r²SCAN": 2.62, "PBEsol": 2.74, "RPBE": 1.79}, {"member": "Ir", "r²SCAN": 4.34, "PBEsol": 4.6, "RPBE": 3.49}, {"member": "Pd"}, {"member": "Pt"}, {"member": "Rh", "r²SCAN": 3.79, "PBEsol": 4.09, "RPBE": 2.95}]}, {"quantity": "the excess volume, in Å³/Å²", "methods_and_checks": [{"for": ["Ag", "Al", "Au", "Cu", "Ir", "Rh"], "about": "DFT at 0 K in the DFT code, on the lowest form that a search with potentials found, but for any that was set aside. r²SCAN relaxed it, and PBEsol and RPBE are single points, scaled to their own bulk volumes. The parted faces keep the boundary's repeat, with no larger reconstruction, and may keep part of the boundary. This sort missed its lab check, of clean boundaries in metals. The median of three of our higher-energy boundaries stood for a polycrystal. The energies were measured hot, and ours are at 0 K. Works of separation are unchecked."}, {"for": ["Pd", "Pt"], "about": "DFT at 0 K in the DFT code, on the lowest form that a search with potentials found, but for any that was set aside. The parted faces keep the boundary's repeat, with no larger reconstruction, and may keep part of the boundary. This sort missed its lab check, of clean boundaries in metals. The median of three of our higher-energy boundaries stood for a polycrystal. The energies were measured hot, and ours are at 0 K. Works of separation are unchecked."}], "members": [{"member": "Ag", "r²SCAN": 0.34}, {"member": "Al", "r²SCAN": 0.38}, {"member": "Au", "r²SCAN": 0.36}, {"member": "Cu", "r²SCAN": 0.26}, {"member": "Ir", "r²SCAN": 0.31}, {"member": "Pd"}, {"member": "Pt"}, {"member": "Rh", "r²SCAN": 0.28}]}]}